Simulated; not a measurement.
{"formula": "AgPdTe", "space_group": "P4/nmm", "property": "electric field gradients and quadrupole couplings", "method": {"name": "r²SCAN", "program": "our DFT code", "known_error": "In our tests on 74 crystals, 83 quadrupole couplings of various elements lay typically 10% from the measured ones, and within 25% four times in five, though small ones can be far off."}, "notes": ["The gradients are for atoms at rest. Vzz is the tensor's principal value of largest size. A coupling is the size of eQVzz/h, for the isotope's tabulated quadrupole moment Q (Stone, IAEA, INDC(NDS)-0833, 2021).", "Spin–orbit coupling is left out, which can move the gradients at and beside Te. In our tests it moved some heavy elements' by next to nothing, and Bi's in Bi₂Se₃ by over half.", "The gradient at Pd is what is left of large parts that cancel. In our repeats of gradients over 0.3 × 10²¹ V/m² that passed our other checks, our DFT code's and VASP's sizes differed by over a quarter at 3 of 36 sites of Pd and 12 of 55 of Pt."], "caution": "Some of these results are doubtful; see the notes after them.", "structure": {"origin_choice": 2, "cell": {"a": 4.409, "c": 6.372}, "sites": [["Ag", "2c", 0.25, 0.25, 0.289], ["Pd", "2a", 0.75, 0.25, 0], ["Te", "2c", 0.25, 0.25, 0.7345]], "relaxed_in": "r²SCAN", "starting_structure": "a calculated one from the Alexandria database"}, "values": {"sites": {"Ag": {"Vzz_1e21_V_per_m2": -3.06, "asymmetry": 0.0}, "Pd": {"Vzz_1e21_V_per_m2": 2.86, "asymmetry": 0.0, "Vzz_axis": "along c", "isotope": "105Pd", "quadrupole_coupling_size_MHz": 45.7, "highest_NQR_line_MHz": 13.7}, "Te": {"Vzz_1e21_V_per_m2": -12.4, "asymmetry": 0.0}}}, "ground_state": {"method": "r²SCAN", "program": "our DFT code", "energy_above_hull_meV_per_atom": 62, "magnetic_order": "none"}, "notes_on_the_results": {"notes": ["By Löwdin's projections, Pd's d orbitals hold 9.44 electrons, and dxy + dx²−y² − (dxz + dyz)/2 − dz² is +0.08, with z along the axis of Vzz. These counts move charge from anions to cations, so they compare only between sites with like neighbours, and to about 0.03 electron. A positive imbalance makes Vzz more positive, but uneven p orbitals, which aren't counted, often outweigh it.", "At Ag and Te, a coarser mesh of k-points may change the gradient by up to a quarter, or by 0.04 × 10²¹ V/m² where it is small."]}, "run_times": {"this_property": ["Our DFT code, r²SCAN single point with electric field gradients (6 atoms, 3,042 k-points): 10 s on 16 vCPUs (AMD EPYC).", "Our DFT code, r²SCAN single point with electric field gradients (6 atoms, 1,400 k-points): 16 s on 4 vCPUs (AMD EPYC).", "Our DFT code, r²SCAN single point (6 atoms, 720 k-points): 18 s on 4 vCPUs (AMD EPYC).", "Together these used 4.9 vCPU-minutes."]}}